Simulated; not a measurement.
{"pair": "Se–Ag", "atomic_numbers": [34, 47], "series": ["Short-range repulsion between Se and another atom", "Short-range repulsion between Ag and another atom"], "about": "The energy of two neutral atoms as they're pushed together, over that of the separate atoms in the same method. It sets how an ion scatters and slows in plasma etching, sputtering and implantation. Each value is that of the lowest electronic state found with the nuclei at rest. A real collision can be too fast to stay in that state, and can eject electrons, and in a solid the neighbours change the last few eV.", "method": "All-electron calculations in PySCF, spin-unrestricted, with scalar relativity (spin-free X2C), Gaussian nuclei, density fitting and no spin–orbit coupling. The basis is Dyall's uncontracted all-electron triple-zeta one, to which we added even-tempered diffuse functions, and d and f functions in its gaps. It has no counterpoise correction. Of the functionals, r²SCAN is the main one, and only ωB97M-V has a term for dispersion.", "search": "At each distance r²SCAN searched the spins and the numbers of filled σ, π, δ and φ orbitals, in the like double-zeta basis, with real orbitals and the symmetry C2v. It moved one electron at a time, tried the neighbouring distances' configurations and orbitals, and tried opposite spins on the two atoms. The other methods ranked up to twelve of its configurations within 2 eV of its lowest, in that basis. Its own lowest few and each of theirs were then run in the triple-zeta basis, where each method gives its lowest. They all start from r²SCAN's orbitals, so they can miss a state that it puts higher or lacks, as where Hartree–Fock would part the two spins further, or slide into another of the same symmetry. No solution's stability was tested, so one may be a saddle point, and too high. For each free atom, up to eight within 2 eV were run in every method. A d-block atom was also run from every high-spin filling of its s and d orbitals, and of their hybrids. Under about 100 eV, Hartree–Fock then made a like search of its own for the pair, and gives the lower of its two results. MP2 and CCSD(T) weren't run on that search's states.", "correlated_methods": "CCSD(T) is unrestricted MP2 in the triple-zeta basis, plus the difference between CCSD(T) and MP2 in the double-zeta one, without its highest empty orbitals. For the pair it's the lowest over the configurations that are lowest in r²SCAN, ωB97M-V or MP2. A run with an amplitude over 0.6 has broken down, and isn't counted, for the pair or for an atom. CCSD(T) also needs the same Hartree–Fock determinant in both bases. So under 100 eV it isn't given where a jump in the difference between their MP2 correlation energies suggests otherwise, as at about 0.2% of points. MP2 and CCSD(T) correlate the outer 35 of the 81 electrons, and are given only at distances where a gap still lies between those and the rest. In MP2 tests of four heavy pairs that freeze shallow shells, that raised the repulsion by up to 4% at 20 to 110 eV, and by up to 16% at a few eV.", "formulas": "ZBL, Kr–C and Molière aren't calculations of this pair. They're the general screened Coulomb formulas that simulators of sputtering and implantation use, with the last two on Firsov's screening length, as in SDTrimSP's manual (Mutzke et al., report IPP 2019-02).", "numerical_checks": "A sample of 89 pairs was searched again, about twice as widely. Atoms with open d shells are the hardest to search, and there is one such atom in 39 of those pairs, and two in 14. Of the sample's 1845 distances, the second search was over 0.05 eV lower at 5 (at worst by 0.08 eV, for Mg–La at 2.2 Å, or 4% of its energy of 2.11 eV), and the first at 4 (at worst by 0.12 eV, for Br–Zr at 2 Å, or 7.1% of its energy of -1.67 eV). At 24 test geometries of 12 pairs, a much finer grid, exact integrals on the same density, and dropping fewer nearly dependent functions each moved r²SCAN's repulsion by at most 0.004 eV, and at most 0.7%.", "lab_check": "This sort of pair hasn't been checked against measurements, which we have only for pairs of noble gases. Pairs of noble gases missed our check against 26 curves of 14 pairs, which were fitted to the scattering of fast beams between 1954 and 1974, and mostly come from one review (Leonas, Sov. Phys. Usp. 15, 266 (1973)). At the middles of those curves, from 0.4 to 78 eV, r²SCAN's closest approach is off by a mean 5.4% (the mark was 5%, the signed mean is +3.7% and the worst 13%), CCSD(T)'s by 5.4% and the ZBL formula's by 9.7%. In its changes between pairs, of a mean 0.61 Å, r²SCAN is off by 21% (the mark was a third), with the right sign in 219 of the 222 over 0.1 Å.", "free_atoms_in_r²SCAN": {"Se": {"spin": 2, "highest_filled_level_eV": -5.98}, "Ag": {"spin": 1, "highest_filled_level_eV": -4.94}}, "energies_eV": [{"distance_Å": 0.3, "r²SCAN": 9748.3, "LDA": 9723.8, "PBE0": 9742.8, "ωB97M-V": 9748.1, "Hartree–Fock": 9760.7, "ZBL": 9947.3, "Kr–C": 9548.6, "Molière": 10087.4}, {"distance_Å": 0.35, "r²SCAN": 6548.4, "LDA": 6528.6, "PBE0": 6544.2, "ωB97M-V": 6549.0, "Hartree–Fock": 6557.6, "ZBL": 6675.4, "Kr–C": 6407.8, "Molière": 7075.2}, {"distance_Å": 0.4, "r²SCAN": 4624.5, "LDA": 4608.1, "PBE0": 4621.6, "ωB97M-V": 4625.2, "Hartree–Fock": 4634.6, "ZBL": 4635.8, "Kr–C": 4439.2, "Molière": 5118.8}, {"distance_Å": 0.45, "r²SCAN": 3288.5, "LDA": 3275.9, "PBE0": 3286.2, "ωB97M-V": 3289.1, "Hartree–Fock": 3294.7, "MP2": 3289.4, "CCSD(T)": 3290.3, "ZBL": 3309.0, "Kr–C": 3155.2, "Molière": 3786.3}, {"distance_Å": 0.5, "r²SCAN": 2341.0, "LDA": 2331.0, "PBE0": 2339.4, "ωB97M-V": 2341.7, "Hartree–Fock": 2345.6, "MP2": 2340.6, "CCSD(T)": 2341.4, "ZBL": 2415.3, "Kr–C": 2290.9, "Molière": 2846.6}, {"distance_Å": 0.6, "r²SCAN": 1282.3, "LDA": 1275.1, "PBE0": 1281.6, "ωB97M-V": 1283.1, "Hartree–Fock": 1286.2, "MP2": 1281.6, "CCSD(T)": 1282.3, "ZBL": 1355.8, "Kr–C": 1271.2, "Molière": 1665.4}, {"distance_Å": 0.7, "r²SCAN": 762.7, "LDA": 756.8, "PBE0": 762.5, "ωB97M-V": 763.8, "Hartree–Fock": 767.5, "MP2": 762.4, "CCSD(T)": 763.2, "ZBL": 802.1, "Kr–C": 743.5, "Molière": 1005.7}, {"distance_Å": 0.8, "r²SCAN": 470.6, "LDA": 465.8, "PBE0": 470.7, "ωB97M-V": 471.6, "Hartree–Fock": 475.6, "MP2": 470.1, "CCSD(T)": 471.2, "ZBL": 493.3, "Kr–C": 452.1, "Molière": 620.7}, {"distance_Å": 0.9, "r²SCAN": 290.7, "LDA": 286.8, "PBE0": 291.0, "ωB97M-V": 291.7, "Hartree–Fock": 295.6, "MP2": 290.0, "CCSD(T)": 291.2, "ZBL": 312.8, "Kr–C": 283.0, "Molière": 389.4}, {"distance_Å": 1.0, "r²SCAN": 178.0, "LDA": 175.0, "PBE0": 178.3, "ωB97M-V": 178.8, "Hartree–Fock": 181.7, "MP2": 177.3, "CCSD(T)": 178.2, "ZBL": 203.4, "Kr–C": 180.9, "Molière": 247.3}, {"distance_Å": 1.1, "r²SCAN": 109.8, "LDA": 107.3, "PBE0": 110.0, "ωB97M-V": 110.4, "Hartree–Fock": 112.7, "MP2": 109.1, "CCSD(T)": 109.8, "ZBL": 135.2, "Kr–C": 117.6, "Molière": 158.7}, {"distance_Å": 1.2, "r²SCAN": 68.3, "LDA": 66.1, "PBE0": 68.66, "ωB97M-V": 69.06, "Hartree–Fock": 71.21, "MP2": 67.58, "CCSD(T)": 68.45, "ZBL": 91.62, "Kr–C": 77.42, "Molière": 102.7}, {"distance_Å": 1.3, "r²SCAN": 42.6, "LDA": 40.67, "PBE0": 42.98, "ωB97M-V": 43.31, "Hartree–Fock": 45.75, "MP2": 41.96, "CCSD(T)": 42.8, "ZBL": 63.18, "Kr–C": 51.46, "Molière": 66.92}, {"distance_Å": 1.4, "r²SCAN": 26.41, "LDA": 24.68, "PBE0": 26.79, "ωB97M-V": 27.06, "Hartree–Fock": 29.56, "MP2": 25.86, "CCSD(T)": 26.66, "ZBL": 44.27, "Kr–C": 34.47, "Molière": 43.86}, {"distance_Å": 1.5, "r²SCAN": 16.01, "LDA": 14.44, "PBE0": 16.38, "ωB97M-V": 16.6, "Hartree–Fock": 19.07, "MP2": 15.56, "CCSD(T)": 16.3, "ZBL": 31.49, "Kr–C": 23.24, "Molière": 28.9}, {"distance_Å": 1.6, "r²SCAN": 9.247, "LDA": 7.829, "PBE0": 9.603, "ωB97M-V": 9.78, "Hartree–Fock": 12.16, "MP2": 8.905, "CCSD(T)": 9.554, "ZBL": 22.69, "Kr–C": 15.75, "Molière": 19.12}, {"distance_Å": 1.8, "r²SCAN": 1.971, "LDA": 0.817, "PBE0": 2.282, "ωB97M-V": 2.373, "Hartree–Fock": 4.484, "MP2": 1.843, "CCSD(T)": 2.286, "ZBL": 12.21, "Kr–C": 7.329, "Molière": 8.469}, {"distance_Å": 2.0, "r²SCAN": -1.007, "LDA": -1.942, "PBE0": -0.757, "ωB97M-V": -0.741, "Hartree–Fock": 1.034, "MP2": -0.974, "CCSD(T)": -0.712, "ZBL": 6.838, "Kr–C": 3.456, "Molière": 3.798}, {"distance_Å": 2.2, "r²SCAN": -2.07, "LDA": -2.827, "PBE0": -1.878, "ωB97M-V": -1.919, "Hartree–Fock": -0.445, "MP2": -1.932, "CCSD(T)": -1.802, "ZBL": 3.948, "Kr–C": 1.647, "Molière": 1.72}], "closest_approach": {"about": "The turning point of a head-on collision with that energy in the centre-of-mass frame, by interpolating each method's energies.", "values": [{"energy_eV": 1, "distance_Å": {"r²SCAN": 1.847, "LDA": 1.791, "PBE0": 1.863, "ωB97M-V": 1.867, "Hartree–Fock": 2.003, "MP2": 1.843, "CCSD(T)": 1.865, "ZBL": 2.738, "Kr–C": 2.336, "Molière": 2.338}, "formulas'_errors_in_%_of_r²SCAN's_distance": {"ZBL": 48.2, "Kr–C": 26.4, "Molière": 26.6}, "of_the_methods_but_Hartree–Fock": {"spread_in_%_of_r²SCAN's_distance": 4.1, "against_ZBL": "all stop the atoms closer together"}}, {"energy_eV": 3, "distance_Å": {"r²SCAN": 1.758, "LDA": 1.716, "PBE0": 1.77, "ωB97M-V": 1.774, "Hartree–Fock": 1.868, "MP2": 1.751, "CCSD(T)": 1.77, "ZBL": 2.304, "Kr–C": 2.038, "Molière": 2.059}, "formulas'_errors_in_%_of_r²SCAN's_distance": {"ZBL": 31.0, "Kr–C": 15.9, "Molière": 17.1}, "of_the_methods_but_Hartree–Fock": {"spread_in_%_of_r²SCAN's_distance": 3.3, "against_ZBL": "all stop the atoms closer together"}}, {"energy_eV": 10, "distance_Å": {"r²SCAN": 1.586, "LDA": 1.562, "PBE0": 1.593, "ωB97M-V": 1.596, "Hartree–Fock": 1.642, "MP2": 1.58, "CCSD(T)": 1.592, "ZBL": 1.868, "Kr–C": 1.718, "Molière": 1.759}, "formulas'_errors_in_%_of_r²SCAN's_distance": {"ZBL": 17.7, "Kr–C": 8.3, "Molière": 10.9}, "of_the_methods_but_Hartree–Fock": {"spread_in_%_of_r²SCAN's_distance": 2.1, "against_ZBL": "all stop the atoms closer together"}}, {"energy_eV": 30, "distance_Å": {"r²SCAN": 1.374, "LDA": 1.361, "PBE0": 1.376, "ωB97M-V": 1.378, "Hartree–Fock": 1.397, "MP2": 1.37, "CCSD(T)": 1.375, "ZBL": 1.515, "Kr–C": 1.435, "Molière": 1.491}, "formulas'_errors_in_%_of_r²SCAN's_distance": {"ZBL": 10.3, "Kr–C": 4.5, "Molière": 8.5}, "of_the_methods_but_Hartree–Fock": {"spread_in_%_of_r²SCAN's_distance": 1.2, "against_ZBL": "all stop the atoms closer together"}}, {"energy_eV": 100, "distance_Å": {"r²SCAN": 1.12, "LDA": 1.115, "PBE0": 1.12, "ωB97M-V": 1.121, "Hartree–Fock": 1.126, "MP2": 1.118, "CCSD(T)": 1.12, "ZBL": 1.177, "Kr–C": 1.138, "Molière": 1.206}, "formulas'_errors_in_%_of_r²SCAN's_distance": {"ZBL": 5.1, "Kr–C": 1.7, "Molière": 7.7}, "of_the_methods_but_Hartree–Fock": {"spread_in_%_of_r²SCAN's_distance": 0.6, "against_ZBL": "all stop the atoms closer together"}}, {"energy_eV": 300, "distance_Å": {"r²SCAN": 0.894, "LDA": 0.891, "PBE0": 0.894, "ωB97M-V": 0.894, "Hartree–Fock": 0.897, "MP2": 0.893, "CCSD(T)": 0.894, "ZBL": 0.909, "Kr–C": 0.887, "Molière": 0.957}, "formulas'_errors_in_%_of_r²SCAN's_distance": {"ZBL": 1.8, "Kr–C": -0.7, "Molière": 7.1}, "of_the_methods_but_Hartree–Fock": {"spread_in_%_of_r²SCAN's_distance": 0.4, "against_ZBL": "all stop the atoms closer together"}}, {"energy_eV": 1000, "distance_Å": {"r²SCAN": 0.647, "LDA": 0.645, "PBE0": 0.646, "ωB97M-V": 0.647, "Hartree–Fock": 0.647, "MP2": 0.646, "CCSD(T)": 0.647, "ZBL": 0.657, "Kr–C": 0.644, "Molière": 0.701}, "formulas'_errors_in_%_of_r²SCAN's_distance": {"ZBL": 1.6, "Kr–C": -0.4, "Molière": 8.5}, "of_the_methods_but_Hartree–Fock": {"spread_in_%_of_r²SCAN's_distance": 0.2, "against_ZBL": "all stop the atoms closer together"}}, {"energy_eV": 3000, "distance_Å": {"r²SCAN": 0.4634, "LDA": 0.4628, "PBE0": 0.4633, "ωB97M-V": 0.4634, "Hartree–Fock": 0.4637, "MP2": 0.4631, "CCSD(T)": 0.4631, "ZBL": 0.4652, "Kr–C": 0.4577, "Molière": 0.4906}, "formulas'_errors_in_%_of_r²SCAN's_distance": {"ZBL": 0.4, "Kr–C": -1.2, "Molière": 5.9}, "of_the_methods_but_Hartree–Fock": {"spread_in_%_of_r²SCAN's_distance": 0.1, "against_ZBL": "all stop the atoms closer together"}}]}, "momentum_transfer_cross_section": {"about": "The classical scattering integral of 1 − cos θ over the impact area, at that energy in the centre-of-mass frame, by our own quadrature. A calculated curve counts only where it's positive, so the pair's attraction is left out. The nuclear stopping is the energy that the moving atom loses to one at rest, integrated over the impact area, and so is that area times half its loss in a head-on collision. It's for the elements' mean masses, and leaves out electronic stopping.", "values": [{"energy_eV": 100, "area_Å²": {"r²SCAN": 4.5, "LDA": 4.45, "PBE0": 4.51, "ωB97M-V": 4.52, "Hartree–Fock": 4.56, "MP2": 4.48, "CCSD(T)": 4.5, "ZBL": 5.06, "Kr–C": 4.69, "Molière": 5.19}, "formulas'_errors_in_%_of_r²SCAN's_area": {"ZBL": 12.5, "Kr–C": 4.3, "Molière": 15.4}, "nuclear_stopping": {"Se on Ag": {"energy_in_the_laboratory_eV": 173, "eV_Å²": {"r²SCAN": 380.0, "ZBL": 428.0}}, "Ag on Se": {"energy_in_the_laboratory_eV": 237, "eV_Å²": {"r²SCAN": 520.0, "ZBL": 584.0}}}}, {"energy_eV": 300, "area_Å²": {"r²SCAN": 2.94, "LDA": 2.92, "PBE0": 2.94, "ωB97M-V": 2.94, "Hartree–Fock": 2.95, "MP2": 2.93, "CCSD(T)": 2.94, "ZBL": 3.09, "Kr–C": 2.94, "Molière": 3.37}, "formulas'_errors_in_%_of_r²SCAN's_area": {"ZBL": 5.3, "Kr–C": -0.1, "Molière": 14.8}, "nuclear_stopping": {"Se on Ag": {"energy_in_the_laboratory_eV": 520, "eV_Å²": {"r²SCAN": 745.0, "ZBL": 785.0}}, "Ag on Se": {"energy_in_the_laboratory_eV": 710, "eV_Å²": {"r²SCAN": 1020.0, "ZBL": 1070.0}}}}, {"energy_eV": 1000, "area_Å²": {"r²SCAN": 1.64, "LDA": 1.63, "PBE0": 1.64, "ωB97M-V": 1.64, "Hartree–Fock": 1.64, "MP2": 1.64, "CCSD(T)": 1.64, "ZBL": 1.67, "Kr–C": 1.61, "Molière": 1.9}, "formulas'_errors_in_%_of_r²SCAN's_area": {"ZBL": 2.1, "Kr–C": -2.1, "Molière": 15.9}, "nuclear_stopping": {"Se on Ag": {"energy_in_the_laboratory_eV": 1732, "eV_Å²": {"r²SCAN": 1390.0, "ZBL": 1420.0}}, "Ag on Se": {"energy_in_the_laboratory_eV": 2366, "eV_Å²": {"r²SCAN": 1890.0, "ZBL": 1930.0}}}}, {"energy_eV": 3000, "area_Å²": {"r²SCAN": 0.857, "LDA": 0.855, "PBE0": 0.857, "ωB97M-V": 0.857, "Hartree–Fock": 0.858, "MP2": 0.857, "CCSD(T)": 0.857, "ZBL": 0.876, "Kr–C": 0.846, "Molière": 0.993}, "formulas'_errors_in_%_of_r²SCAN's_area": {"ZBL": 2.2, "Kr–C": -1.4, "Molière": 15.9}, "nuclear_stopping": {"Se on Ag": {"energy_in_the_laboratory_eV": 5196, "eV_Å²": {"r²SCAN": 2170.0, "ZBL": 2220.0}}, "Ag on Se": {"energy_in_the_laboratory_eV": 7098, "eV_Å²": {"r²SCAN": 2970.0, "ZBL": 3030.0}}}}]}, "electronic_states": {"about": "In r²SCAN. The screening is the energy as a share of the bare nuclei's repulsion. The spin is the excess of electrons with one spin over those with the other, or 2S. Where S² is well over S(S + 1), the determinant mixes several spin states, and its spin needn't be the true ground state's. Other methods' spins are given where their lowest configuration's differs. A dipole is positive if the second atom's end is. The next configuration's energy is over the lowest's, and is given only where one that was run lies within 1 eV. It has to differ in its numbers of σ, π, δ or φ electrons, or of doubly filled orbitals.", "values": [{"distance_Å": 0.3, "screening": 0.127, "electrons": "30 σ, 36 π, 12 δ, 3 φ", "spin": 1, "S²": 0.75, "highest_filled_level_eV": -3.61, "dipole_D": -1.9, "starts_tried": 13}, {"distance_Å": 0.35, "screening": 0.0996, "electrons": "31 σ, 36 π, 12 δ, 2 φ", "spin": 1, "S²": 1.75, "highest_filled_level_eV": -2.28, "dipole_D": 1.06, "spin_in_other_methods": {"LDA": 3, "PBE0": 3, "ωB97M-V": 3, "Hartree–Fock": 3}, "next_configuration_eV": 0.21, "starts_tried": 18}, {"distance_Å": 0.4, "screening": 0.0804, "electrons": "32 σ, 36 π, 12 δ, 1 φ", "spin": 1, "S²": 0.75, "highest_filled_level_eV": -4.06, "dipole_D": -1.82, "starts_tried": 13}, {"distance_Å": 0.45, "screening": 0.0643, "electrons": "33 σ, 36 π, 12 δ", "spin": 1, "S²": 0.75, "highest_filled_level_eV": -2.08, "dipole_D": 3.79, "next_configuration_eV": 0.57, "starts_tried": 11}, {"distance_Å": 0.5, "screening": 0.0509, "electrons": "33 σ, 36 π, 12 δ", "spin": 1, "S²": 0.75, "highest_filled_level_eV": -2.27, "dipole_D": -2.26, "starts_tried": 9}, {"distance_Å": 0.6, "screening": 0.0334, "electrons": "33 σ, 36 π, 12 δ", "spin": 1, "S²": 0.76, "highest_filled_level_eV": -2.31, "dipole_D": -3.4, "starts_tried": 8}, {"distance_Å": 0.7, "screening": 0.0232, "electrons": "33 σ, 36 π, 12 δ", "spin": 1, "S²": 0.75, "highest_filled_level_eV": -2.58, "dipole_D": -0.18, "starts_tried": 8}, {"distance_Å": 0.8, "screening": 0.0164, "electrons": "33 σ, 36 π, 12 δ", "spin": 1, "S²": 0.75, "highest_filled_level_eV": -3.81, "dipole_D": -1.43, "starts_tried": 6}, {"distance_Å": 0.9, "screening": 0.0114, "electrons": "33 σ, 36 π, 12 δ", "spin": 1, "S²": 0.75, "highest_filled_level_eV": -5.98, "dipole_D": -0.66, "starts_tried": 6}, {"distance_Å": 1.0, "screening": 0.00774, "electrons": "33 σ, 36 π, 12 δ", "spin": 1, "S²": 0.76, "highest_filled_level_eV": -6.23, "dipole_D": 0.14, "next_configuration_eV": 0.98, "starts_tried": 6}, {"distance_Å": 1.1, "screening": 0.00525, "electrons": "33 σ, 36 π, 12 δ", "spin": 1, "S²": 0.76, "highest_filled_level_eV": -5.94, "dipole_D": 0.8, "next_configuration_eV": 0.26, "starts_tried": 6}, {"distance_Å": 1.2, "screening": 0.00356, "electrons": "34 σ, 35 π, 12 δ", "spin": 1, "S²": 0.75, "highest_filled_level_eV": -5.87, "dipole_D": 0.41, "next_configuration_eV": 0.24, "starts_tried": 7}, {"distance_Å": 1.3, "screening": 0.00241, "electrons": "34 σ, 35 π, 12 δ", "spin": 1, "S²": 0.75, "highest_filled_level_eV": -5.68, "dipole_D": 0.99, "next_configuration_eV": 0.58, "starts_tried": 6}, {"distance_Å": 1.4, "screening": 0.00161, "electrons": "34 σ, 35 π, 12 δ", "spin": 1, "S²": 0.75, "highest_filled_level_eV": -5.55, "dipole_D": 1.48, "next_configuration_eV": 0.8, "starts_tried": 9}, {"distance_Å": 1.5, "screening": 0.00104, "electrons": "34 σ, 35 π, 12 δ", "spin": 1, "S²": 0.75, "highest_filled_level_eV": -5.47, "dipole_D": 1.88, "next_configuration_eV": 0.95, "starts_tried": 9}, {"distance_Å": 1.6, "screening": 0.000643, "electrons": "34 σ, 35 π, 12 δ", "spin": 1, "S²": 0.75, "highest_filled_level_eV": -5.41, "dipole_D": 2.24, "starts_tried": 9}, {"distance_Å": 1.8, "screening": 0.000154, "electrons": "34 σ, 35 π, 12 δ", "spin": 1, "S²": 0.75, "highest_filled_level_eV": -5.34, "dipole_D": 2.84, "starts_tried": 11}, {"distance_Å": 2.0, "screening": -8.76e-05, "electrons": "34 σ, 35 π, 12 δ", "spin": 1, "S²": 0.76, "highest_filled_level_eV": -5.28, "dipole_D": 3.29, "starts_tried": 12}, {"distance_Å": 2.2, "screening": -0.000198, "electrons": "34 σ, 35 π, 12 δ", "spin": 1, "S²": 0.76, "highest_filled_level_eV": -5.24, "dipole_D": 3.63, "starts_tried": 12}]}, "convergence_with_the_basis": [{"distance_Å": 0.45, "r²SCAN_eV": {"double_zeta": 3317.0, "triple_zeta": 3288.5, "quadruple_zeta": 3284.5}, "triple_over_quadruple_in_%": 0.1}, {"distance_Å": 0.9, "r²SCAN_eV": {"double_zeta": 293.0, "triple_zeta": 290.7, "quadruple_zeta": 289.8}, "triple_over_quadruple_in_%": 0.3}, {"distance_Å": 1.4, "r²SCAN_eV": {"double_zeta": 26.77, "triple_zeta": 26.41, "quadruple_zeta": 26.29}, "triple_over_quadruple_in_%": 0.5}, {"distance_Å": 1.8, "r²SCAN_eV": {"double_zeta": 2.005, "triple_zeta": 1.971, "quadruple_zeta": 1.947}, "triple_over_quadruple_in_%": 1.3}], "against_VASP": {"about": "How close VASP's PAW files can come. These are other runs than those above: r²SCAN without spin and with Fermi smearing of 0.3 eV, for the pair and its atoms, so that both codes treat spin and occupations alike. The values are free energies. VASP had its PBE-made files, a cubic box of 11 Å and the stated cutoff. Its error is against PySCF with all electrons, and includes those of its frozen cores, its overlapping spheres, its cutoff and its box, and that of PySCF's basis. The box's reached 3.5% in tests with Cs, at 3 eV. VASP's error is given as a percentage only where the all-electron repulsion is over 3 eV. A null is a run that didn't converge or finish, as VASP's may not where its spheres overlap far.", "values": [{"distance_Å": 1.0, "all_electrons_eV": 177.8, "VASP_eV": {"Se and Ag at 400 eV": 108.6, "Se and Ag_pv at 400 eV": 128.0, "Se_sv_GW and Ag_sv_GW at 900 eV": 194.1}, "error_in_%": {"Se and Ag at 400 eV": -38.9, "Se and Ag_pv at 400 eV": -28.0, "Se_sv_GW and Ag_sv_GW at 900 eV": 9.2}}, {"distance_Å": 1.1, "all_electrons_eV": 109.3, "VASP_eV": {"Se and Ag at 400 eV": 75.37, "Se and Ag_pv at 400 eV": 85.5, "Se_sv_GW and Ag_sv_GW at 900 eV": 112.9}, "error_in_%": {"Se and Ag at 400 eV": -31.0, "Se and Ag_pv at 400 eV": -21.8, "Se_sv_GW and Ag_sv_GW at 900 eV": 3.4}}, {"distance_Å": 1.2, "all_electrons_eV": 67.73, "VASP_eV": {"Se and Ag at 400 eV": 52.61, "Se and Ag_pv at 400 eV": 57.69, "Se_sv_GW and Ag_sv_GW at 900 eV": 68.31}, "error_in_%": {"Se and Ag at 400 eV": -22.3, "Se and Ag_pv at 400 eV": -14.8, "Se_sv_GW and Ag_sv_GW at 900 eV": 0.8}}, {"distance_Å": 1.3, "all_electrons_eV": 42.09, "VASP_eV": {"Se and Ag at 400 eV": 36.26, "Se and Ag_pv at 400 eV": 38.59, "Se_sv_GW and Ag_sv_GW at 900 eV": 42.23}, "error_in_%": {"Se and Ag at 400 eV": -13.9, "Se and Ag_pv at 400 eV": -8.3, "Se_sv_GW and Ag_sv_GW at 900 eV": 0.3}}, {"distance_Å": 1.4, "all_electrons_eV": 25.92, "VASP_eV": {"Se and Ag at 400 eV": 24.05, "Se and Ag_pv at 400 eV": 25.06, "Se_sv_GW and Ag_sv_GW at 900 eV": 26.01}, "error_in_%": {"Se and Ag at 400 eV": -7.2, "Se and Ag_pv at 400 eV": -3.3, "Se_sv_GW and Ag_sv_GW at 900 eV": 0.3}}, {"distance_Å": 1.5, "all_electrons_eV": 15.53, "VASP_eV": {"Se and Ag at 400 eV": 15.05, "Se and Ag_pv at 400 eV": 15.5, "Se_sv_GW and Ag_sv_GW at 900 eV": 15.56}, "error_in_%": {"Se and Ag at 400 eV": -3.1, "Se and Ag_pv at 400 eV": -0.2, "Se_sv_GW and Ag_sv_GW at 900 eV": 0.2}}, {"distance_Å": 1.6, "all_electrons_eV": 8.775, "VASP_eV": {"Se and Ag at 400 eV": 8.678, "Se and Ag_pv at 400 eV": 8.895, "Se_sv_GW and Ag_sv_GW at 900 eV": 8.764}, "error_in_%": {"Se and Ag at 400 eV": -1.1, "Se and Ag_pv at 400 eV": 1.4, "Se_sv_GW and Ag_sv_GW at 900 eV": -0.1}}, {"distance_Å": 1.8, "all_electrons_eV": 1.518, "VASP_eV": {"Se and Ag at 400 eV": 1.494, "Se and Ag_pv at 400 eV": 1.546, "Se_sv_GW and Ag_sv_GW at 900 eV": 1.489}}, {"distance_Å": 2.0, "all_electrons_eV": -1.433, "VASP_eV": {"Se and Ag at 400 eV": -1.462, "Se and Ag_pv at 400 eV": -1.433, "Se_sv_GW and Ag_sv_GW at 900 eV": -1.454}}, {"distance_Å": 2.2, "all_electrons_eV": -2.462, "VASP_eV": {"Se and Ag at 400 eV": -2.473, "Se and Ag_pv at 400 eV": -2.454, "Se_sv_GW and Ag_sv_GW at 900 eV": -2.474}}]}, "run_times": ["a free atom's levels in PySCF, in r²SCAN and then Hartree–Fock, to choose its frozen core, 2 runs (1 atoms): 4 to 7 s each on 16 vCPUs (AMD EPYC).", "all-electron runs of a free atom in PySCF: a search of its configurations in r²SCAN, and then LDA, PBE0, ωB97M-V, Hartree–Fock, MP2 and CCSD(T), 2 runs (1 atoms): 25 to 135 s each on 16 vCPUs (AMD EPYC).", "all-electron runs of the pair at each distance in PySCF: a search of its configurations in r²SCAN, and then LDA, PBE0, ωB97M-V, Hartree–Fock, MP2 and CCSD(T) (2 atoms): 2,222 s on 32 vCPUs (AMD EPYC).", "a search of the pair's configurations, in all-electron Hartree–Fock in PySCF (2 atoms): 719 s on 16 vCPUs (AMD EPYC).", "all-electron runs of a free atom in PySCF, from each high-spin filling of its s and d orbitals: r²SCAN, LDA, PBE0, ωB97M-V, Hartree–Fock, MP2 and CCSD(T) (1 atoms): 34 s on 16 vCPUs (AMD EPYC).", "all-electron r²SCAN single points without spin in PySCF, of the pair and its atoms (2 atoms): 115 s on 16 vCPUs (Intel Xeon)."]}